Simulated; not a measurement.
{"formula": "Sc5Ge2Sb2", "space_group": "Cmce", "property": "Bader charges", "method": {"name": "r²SCAN, with Bader's analysis of the density", "program": "our DFT code", "known_error": "In our tests on over 100 crystals, our DFT code's and VASP's mean charges of an element differed by 0.01 e in the median, and by about 0.3 e at most, in perchlorates, where our DFT code's match a calculation with all the electrons."}, "notes": ["Sites are numbered by element in the order of the structure's list, and are given only where an element's atoms differ by 0.05 e or more.", "A Bader charge is not an oxidation state: in a salt it's usually smaller, and in an alloy it also counts how the atoms share the space.", "Our own script averages the atoms' charges, and gives any maximum of the density on a bond between two like atoms of a non-metal or metalloid to those atoms.", "Electrons between the atoms, as in an electride, count as an atom's unless the density has a maximum there.", "The values leave out spin–orbit coupling."], "caution": "The crystal's structure or ground state is in some doubt; see the notes after the results.", "values": {"mean_charges_e": {"Sc": 1.5, "Ge": -1.99, "Sb": -1.75}, "charges_of_unlike_sites_e": {"Sc1": 1.45, "Sc2": 1.51}, "mean_basin_volumes_Å3": {"Sc": 12.3, "Ge": 29.5, "Sb": 38.8}}, "structure": {"cell": {"a": 14.238, "b": 7.451, "c": 7.466}, "sites": [["Sc", "4a", 0, 0, 0], ["Sc", "16g", 0.1249, 0.1612, 0.3384], ["Ge", "8f", 0, 0.1411, 0.6396], ["Sb", "8d", 0.2051, 0, 0]], "relaxed_in": "r²SCAN", "starting_structure": "a calculated one from the Alexandria database"}, "ground_state": {"method": "r²SCAN", "program": "our DFT code", "energy_above_hull_meV_per_atom": 0, "magnetic_order": "ferromagnetic", "kind_of_order_is_decided_in_this_method": false}, "notes_on_the_results": {"notes": ["The remaining notes are on the crystal's structure and ground state.", "The magnetic order is undecided, since the lowest states are too close to rank with confidence. DFT often gives a metal weak moments that the real one lacks, so this one's may not be real."]}, "run_times": {"this_property": ["Our DFT code, r²SCAN single point with Bader charges (18 atoms, 300 k-points, spin-polarised): 1.9 min on 16 vCPUs (AMD EPYC)."]}}